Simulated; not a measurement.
{"conductor": "Al3Sc (L12)", "boundary": "Σ5 (310)[001] symmetric tilt boundary", "disorientation_deg": 36.9, "guest": "P in place of Al", "series": ["The resistance that guests add to the Σ5 (310)[001] symmetric tilt boundary of Al3Sc (L12)", "The resistance that P adds to conductors' grain boundaries"], "method": "Landauer transmission at zero bias between two semi-infinite perfect crystals, from plane-wave PAW DFT in our DFT code, in r²SCAN, PBEsol and LAK (the meta-GGA of Lebeda, Aschebrock and Kümmel), all on one structure. The junction's potential comes from a slab of 156 atoms, with about 15 Å or more of each crystal, k-points that span 38 Å or more, a Gaussian smearing of 0.1 eV and no search for lower electronic states. Each crystal's potential comes from a bulk run of its own. The plane waves fade out smoothly around 330 eV in r²SCAN, 300 eV in PBEsol and 570 eV in LAK. The conductance per area, G, is averaged over the electrons' energies at 300 K, with the atoms at rest, and is summed over 644 inequivalent k-points in r²SCAN, which the program refined. With G₁ and G₂ the perfect crystals' ballistic conductances, the specific resistance is 1/G − (1/G₁ + 1/G₂)/2, a formula that takes the arriving electrons' directions to be randomised. 1 fΩ m² is 10⁻¹⁵ Ω m². Those sizes and methods are of the cell with 1.89 guests per nm². The clean boundary has the same cutoffs, in its own repeat.", "structure_found_by": "The clean boundary is flat, ordered and at 0 K. 14,203 trials on interatomic potentials, ranked by the learned potential PET-MAD, proposed its forms, at the crystal's own composition. r²SCAN relaxed the best in a periodic bicrystal, whose boundaries are about 15 Å apart, and this is the lowest that ended soundly, or the simplest that ties with it. It was then set between two perfect crystals at r²SCAN's lattice, which were held at the offset of that bicrystal's grains, and r²SCAN relaxed the 21 Å between them again, in a slab with about 7 Å or more of each. At 0.95 guests per nm², a learned potential proposed the guest's sites, r²SCAN relaxed 6 of them, and the lowest sound one was taken. Each denser cell starts from that site in a smaller repeat, with no new search, so it needn't be the lowest form at its coverage, and whether it would form wasn't calculated. Every cell was relaxed as a bicrystal with guests at one of its two boundaries, whose grains could part and slide, and then between perfect crystals as the clean one was. The guests are an ordered array, and not a random one. The dilute guest had no moment over 0.1 μB, so no cell has spin.", "tests": "On 15 ordered grain boundaries in 11 conductors, 25 Å of each crystal in the slab changed the resistance by at most 0.5%. Relaxing a region about 10 Å thicker around each of those boundaries changed its resistance by at most 2%. As a second code, SIESTA with TBtrans repeated 200 of our smaller ordered boundaries in PBEsol, on the same structures and by the same formula. Of those, 95 had a guest, and 183 were drawn at random. It gave no result on 2 more. Our DFT code's whole resistance differed from SIESTA's by a median 1.3%, and by at most 20%. In seven null tests, in which the guest was the host's own atom in a shaken supercell, the resistance came within 1.5% of the clean boundary's, and our margin for a real change is twice that. Without the refined run, what the guests add in the main method moved by a median 0.2% of the clean boundary's resistance, and by at most 3%, in 51 cells of 19 cases. A null test at copper's coherent twin was then 3.6% off, so without that run the margin is 7% at a boundary that reflects under a tenth.", "lab_check": "We found no usable measurement of what a known amount of an impurity adds to a boundary's resistance. On elemental metals' clean boundaries this method missed its lab check, as in earlier studies, since real polycrystals resisted up to several times as much.", "the_dilute_site": {"about": "In r²SCAN, PBEsol and RPBE, on r²SCAN's structures, scaled to each method's lattice, at a fixed length and at 0 K. A negative energy favours the boundary over the guest's lowest such site in the bulk. In 20 tests, twice the area moved such an energy by about 0.04 eV on average (3 to 6% of the mean size), and by 0.2 eV at most. The lab check above isn't of these energies.", "sort": "in place of Al", "distance_from_the_boundary's_plane_A": 0.77, "segregation_energy_eV": {"r²SCAN": -1.08, "PBEsol": -1.0, "RPBE": -1.01}}, "by_coverage": [{"guests_per_nm2": 0.95, "guests'_spacing_along_their_rows_and_between_those_A": [8.2, 12.9], "doubts": ["Some of these results are doubtful; see the notes after them."], "results": {"r²SCAN": {"specific_resistance_fOhm_m2": 2.02, "conductance_per_fOhm_m2": 0.2671, "perfect_crystal's_ballistic_conductance_per_fOhm_m2": 0.579, "percent_of_channels_reflected": 53.8, "program's_estimate_of_the_k_sum's_error_in_the_conductance_percent": 0.8}, "PBEsol": {"specific_resistance_fOhm_m2": 1.99, "conductance_per_fOhm_m2": 0.2696, "perfect_crystal's_ballistic_conductance_per_fOhm_m2": 0.581, "percent_of_channels_reflected": 53.6, "program's_estimate_of_the_k_sum's_error_in_the_conductance_percent": 0.8}, "LAK": {"specific_resistance_fOhm_m2": 2.04, "conductance_per_fOhm_m2": 0.2653, "perfect_crystal's_ballistic_conductance_per_fOhm_m2": 0.577, "percent_of_channels_reflected": 54.0, "program's_estimate_of_the_k_sum's_error_in_the_conductance_percent": 0.7}}, "clean_boundary's_specific_resistance_fOhm_m2": {"r²SCAN": 1.79, "PBEsol": 1.76, "LAK": 1.81}, "added_resistance_fOhm_m2": {"r²SCAN": 0.22, "PBEsol": 0.23, "LAK": 0.23}, "added_as_percent_of_the_clean": {"r²SCAN": 13, "PBEsol": 13, "LAK": 13}, "agreement": "All 3 methods with a value have it raise the resistance, by 13%.", "in_r²SCAN": {"guest's_neighbours_within_1.25_times_its_shortest_bonds_A": {"Al": [2.38, 2.74, 2.94, 2.94], "Sc": [2.62, 2.62, 2.63, 2.63]}, "widening_over_the_clean_boundary_A": 0.02, "grains'_slide_from_the_start_A": 0.04, "largest_change_in_a_distance_under_3.5_A_from_the_start_A": 0.04, "guest's_Bader_charge_e": "left out, as the program doubted its basins"}, "notes_on_the_results": {"doubts": ["In r²SCAN and PBEsol and LAK this cell or the clean one lacks the second, refined self-consistent run, so their difference is less sure."]}}, {"guests_per_nm2": 1.89, "guests'_spacing_along_their_rows_and_between_those_A": [4.1, 12.9], "doubts": ["Some of these results are doubtful; see the notes after them."], "results": {"r²SCAN": {"specific_resistance_fOhm_m2": 2.1, "conductance_per_fOhm_m2": 0.2608, "perfect_crystal's_ballistic_conductance_per_fOhm_m2": 0.578, "percent_of_channels_reflected": 54.9, "program's_estimate_of_the_k_sum's_error_in_the_conductance_percent": 0.7}, "PBEsol": {"specific_resistance_fOhm_m2": 2.09, "conductance_per_fOhm_m2": 0.2626, "perfect_crystal's_ballistic_conductance_per_fOhm_m2": 0.581, "percent_of_channels_reflected": 54.8, "program's_estimate_of_the_k_sum's_error_in_the_conductance_percent": 0.7}, "LAK": {"specific_resistance_fOhm_m2": 2.12, "conductance_per_fOhm_m2": 0.2592, "perfect_crystal's_ballistic_conductance_per_fOhm_m2": 0.577, "percent_of_channels_reflected": 55.1, "program's_estimate_of_the_k_sum's_error_in_the_conductance_percent": 0.7}}, "clean_boundary's_specific_resistance_fOhm_m2": {"r²SCAN": 1.79, "PBEsol": 1.76, "LAK": 1.81}, "added_resistance_fOhm_m2": {"r²SCAN": 0.31, "PBEsol": 0.33, "LAK": 0.31}, "added_as_percent_of_the_clean": {"r²SCAN": 17, "PBEsol": 19, "LAK": 17}, "agreement": "All 3 methods with a value have it raise the resistance, by 17% to 19%.", "in_r²SCAN": {"guest's_neighbours_within_1.25_times_its_shortest_bonds_A": {"Al": [2.38, 2.67, 3.1, 3.1], "Sc": [2.67, 2.67, 2.68, 2.68]}, "widening_over_the_clean_boundary_A": 0.06, "grains'_slide_from_the_start_A": 0.23, "largest_change_in_a_distance_under_3.5_A_from_the_start_A": 0.16, "guest's_Bader_charge_e": "left out, as the program doubted its basins"}, "notes_on_the_results": {"doubts": ["In r²SCAN and PBEsol and LAK this cell or the clean one lacks the second, refined self-consistent run, so their difference is less sure."]}}], "the_boundary": {"about": "In r²SCAN, for the clean boundary in the periodic bicrystal. A bond joins unlike atoms within 3.61 Å. An atom is disturbed if its neighbours lie, as a root mean square, over a tenth of the shortest bond from their places in either grain.", "lattice_constants_A": [4.087, 4.087, 4.087], "energy_J_m2": 0.948, "excess_volume_A3_per_A2": 0.36, "repeat's_area_A2": 52.8, "the_boundary's_plane_is": "no mirror or glide plane", "disturbed_atoms_per_nm2": 36.0, "net_bonds_missing_per_nm2": 7.6, "shortest_distances_A": {"bicrystal": {"Al–Al": 2.54, "Al–Sc": 2.85, "Sc–Sc": 3.39}, "bulk": {"Al–Al": 2.89, "Al–Sc": 2.89, "Sc–Sc": 4.09}}}, "structure_at_1.89_guests_per_nm2": {"guest's_place_among_the_atoms_between_counted_from_0": 28, "repeat_in_the_plane_A": [[4.0866, 0.0, 0.0], [0.0, 12.923, 0.0]], "lower_crystal": {"fills_the_heights_below_A": 4.192, "vectors_A": [[4.0866, 0.0, 0.0], [0.0, 12.923, 0.0], [0.0, -3.8769, 1.2923]], "atoms_A": [["Sc", 3.065, 3.494, 4.515], ["Al", 5.108, 1.555, 5.161], ["Al", 5.108, 4.14, 6.454], ["Al", 3.065, 2.201, 7.1]]}, "atoms_between_A": [["Al", 3.065, 9.955, 4.518], ["Sc", 3.065, 3.5, 4.523], ["Al", 1.022, 8.015, 5.17], ["Al", 1.022, 1.565, 5.167], ["Al", 3.065, 6.08, 5.825], ["Sc", 3.065, 12.556, 5.803], ["Al", 1.022, 4.156, 6.471], ["Al", 1.022, 10.606, 6.443], ["Al", 3.065, 2.22, 7.109], ["Sc", 3.065, 8.652, 7.126], ["Al", 1.022, 0.277, 7.733], ["Al", 1.022, 6.72, 7.774], ["Al", 3.065, 11.266, 8.355], ["Sc", 3.065, 4.789, 8.433], ["Al", 1.022, 9.326, 9.014], ["Al", 1.022, 2.86, 9.092], ["Sc", 3.065, 0.907, 9.667], ["Al", 3.065, 7.358, 9.777], ["Al", 1.022, 11.921, 10.299], ["Al", 1.021, 5.444, 10.4], ["Sc", 3.065, 10.001, 10.873], ["Al", 3.065, 3.445, 11.05], ["Al", 1.022, 8.123, 11.652], ["Al", 1.022, 1.526, 11.673], ["Al", 3.065, 12.49, 12.322], ["Sc", 3.065, 6.056, 12.488], ["Al", 1.022, 3.993, 12.74], ["Al", 1.022, 10.659, 12.789], ["P", 1.022, 7.153, 13.826], ["Sc", 3.065, 2.218, 13.861], ["Al", 1.022, 0.137, 14.049], ["Sc", 3.065, 8.837, 14.157], ["Al", 1.022, 4.097, 15.321], ["Al", 1.021, 10.617, 15.473], ["Al", 3.065, 12.484, 15.815], ["Al", 3.065, 5.984, 15.839], ["Al", 1.022, 7.915, 16.381], ["Sc", 1.022, 1.441, 16.577], ["Al", 3.065, 3.399, 17.068], ["Al", 3.065, 9.762, 17.081], ["Sc", 1.022, 5.348, 17.864], ["Al", 1.022, 11.782, 17.879], ["Al", 3.065, 7.27, 18.443], ["Al", 3.065, 0.798, 18.473], ["Al", 1.022, 2.746, 19.114], ["Sc", 1.022, 9.187, 19.128], ["Al", 3.065, 11.14, 19.759], ["Al", 3.065, 4.685, 19.762], ["Sc", 1.022, 0.157, 20.413], ["Al", 1.022, 6.624, 20.419], ["Al", 3.065, 2.095, 21.063], ["Al", 3.065, 8.549, 21.064], ["Al", 1.022, 10.497, 21.717], ["Sc", 1.022, 4.033, 21.704], ["Al", 3.065, 12.433, 22.364], ["Al", 3.065, 5.969, 22.357], ["Al", 1.022, 1.449, 23.011], ["Sc", 1.022, 7.914, 23.012], ["Al", 3.065, 3.385, 23.655], ["Al", 3.065, 9.847, 23.659], ["Al", 1.022, 5.317, 24.299], ["Sc", 1.022, 11.783, 24.307], ["Al", 3.065, 7.254, 24.948], ["Al", 3.065, 0.799, 24.946]], "upper_crystal": {"fills_the_heights_above_A": 25.281, "vectors_A": [[-4.0866, 0.0, 0.0], [0.0, -12.923, 0.0], [0.0, 3.8769, 1.2923]], "atoms_A": [["Sc", 1.022, 4.025, 21.727], ["Al", -1.022, 5.964, 22.373], ["Al", -1.022, 3.379, 23.665], ["Al", 1.022, 5.317, 24.312]]}}, "run_times": ["r²SCAN relaxation between two leads, in our DFT code (108 atoms): 12 s on one H200.", "r²SCAN relaxation of a bicrystal and its third vector, in our DFT code, 4 runs (88 to 176 atoms): 22 to 214 s each on 32 vCPUs (AMD EPYC, Intel Xeon).", "r²SCAN relaxation between two leads, in our DFT code, 2 runs (108 to 216 atoms): 81 to 255 s each on 32 vCPUs (AMD EPYC 9755, Intel Xeon).", "r²SCAN transmission in our DFT code (312 atoms): 210 s on one H100.", "PBEsol transmission in our DFT code (312 atoms): 186 s on one H100.", "LAK transmission in our DFT code, 2 runs (156 to 312 atoms): 126 to 472 s each on one H100.", "r²SCAN transmission in our DFT code, 2 runs (156 atoms): 1,113 to 1,265 s each on 32 vCPUs (AMD EPYC, AMD EPYC 9755).", "PBEsol transmission in our DFT code, 2 runs (156 atoms): 1,074 to 1,418 s each on 32 vCPUs (AMD EPYC 9755).", "LAK transmission in our DFT code (156 atoms): 2,881 s on 32 vCPUs (Intel Xeon)."]}